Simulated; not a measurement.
{"formula": "SrIrPdGaSn", "space_group": "P4/nmm", "property": "relaxed structure and formation energy", "method": {"name": "r²SCAN", "program": "our DFT code", "known_error": "On alloys and other crystals with few anions or none in our tests, it missed measured formation enthalpies by 0.05 eV per atom and volumes by 1.5% on average. Its competing phases and elements may have used any of our builds. Put on one zero, their energies agreed within 0.13 meV per atom in nine of ten, but about one magnetic run in fifty ended in another state."}, "notes": ["A learned potential took the relaxation's first steps, and DFT finished it. No distortion of lower symmetry was looked for, except any that an order of spins or orbitals brings, so the crystal may be unstable against one.", "The values with spin–orbit coupling rest on a further run, with no atom moved. All the others leave it out. In our tests on six compounds, our DFT code and VASP differed by 0.01 eV per atom on average in the coupling's effect on the formation energy.", "The hull is built from a list of measured and predicted phases of these elements, in the same method. Most of those were relaxed by a learned potential and then loosely by DFT, which in a few left the potential's cell as it was.", "In our tests the cohesive energies of 22 transition metals missed by 0.4 eV per atom on average, and a compound carries its elements' errors in proportion.", "The states at the Fermi level are averaged over about 0.1 eV.", "Our list of phases has no other structure of this formula, so none was compared.", "r²SCAN puts grey tin, the reference for Sn, about 0.1 eV per atom too far below white tin, the metal (against the real difference in Mehl et al., arXiv:2010.07168). So a metal's formation energy can be about 0.1 eV too high for each Sn atom, as our fit to measured intermetallics also finds, with a wide scatter. That changes its energy above the hull only where elemental Sn is a competing phase."], "structure": {"origin_choice": 2, "cell": {"a": 4.55, "c": 10.16}, "sites": [["Sr", "2c", 0.25, 0.25, 0.2354], ["Ir", "2c", 0.25, 0.25, 0.6394], ["Pd", "2a", 0.75, 0.25, 0], ["Ga", "2c", 0.25, 0.25, 0.8822], ["Sn", "2b", 0.75, 0.25, 0.5]], "relaxed_in": "r²SCAN", "before_relaxation": {"source": "a calculated one from the Open Quantum Materials Database", "space_group": "P4/nmm", "origin_choice": 2, "cell": {"a": 4.578, "c": 10.273}, "sites": [["Sr", "2c", 0.25, 0.25, 0.2353], ["Ir", "2c", 0.25, 0.25, 0.6396], ["Pd", "2a", 0.75, 0.25, 0], ["Ga", "2c", 0.25, 0.25, 0.8818], ["Sn", "2b", 0.75, 0.25, 0.5]]}}, "values": {"formation_energy_eV_per_atom": -0.659, "energy_above_hull_meV_per_atom": 51, "cohesive_energy_eV_per_atom": 4.48, "band_gap_eV": 0.0, "states_at_fermi_level_per_eV_per_atom": 0.49, "unenhanced_sommerfeld_coefficient_mJ_per_K2_per_mol_of_atoms": 1.16, "density_g_per_cm3": 9.07, "volume_Å3_per_atom": 21.04, "magnetic_order": "none", "formation_energy_with_spin_orbit_eV_per_atom": -0.648, "band_gap_with_spin_orbit_eV": 0.0, "states_at_fermi_level_with_spin_orbit_per_eV_per_atom": 0.5, "dimensions_of_bonding": 3, "is_polar": false, "nearest_neighbours_Å": {"Ir–Ga": 2.47, "Pd–Ga": 2.57, "Ir–Sn": 2.68, "Sr–Pd": 3.3}, "neighbours": {"Sr": "4 Pd at 3.30 Å, 5 Ga (4 at 3.43 and 1 at 3.59 Å), 4 Ir at 3.46 Å and 4 Sn at 3.52 Å", "Ir": "1 Ga at 2.47 Å, 4 Sn at 2.68 Å and 4 Sr at 3.46 Å", "Pd": "4 Ga at 2.57 Å, 4 Pd at 3.22 Å and 4 Sr at 3.30 Å", "Ga": "1 Ir at 2.47 Å, 4 Pd at 2.57 Å and 5 Sr (4 at 3.43 and 1 at 3.59 Å)", "Sn": "4 Ir at 2.68 Å, 4 Sn at 3.22 Å and 4 Sr at 3.52 Å [distorted cuboctahedron]"}, "lowest_mixture_of_other_formulas": [{"formula": "SrIr2Ga2", "space_group": "Fddd", "share_of_atoms": 0.5, "formation_energy_eV_per_atom": -0.674, "structure_is_by_analogy": true}, {"formula": "SrPd2Sn2", "space_group": "P2_1/m", "share_of_atoms": 0.5, "formation_energy_eV_per_atom": -0.747, "structure_is_from": "OQMD"}], "energy_above_that_mixture_meV_per_atom": 51}, "notes_on_the_results": {"notes": ["The formation energy is relative to fcc Sr (ferromagnetic in r²SCAN, unlike the real metal; the moments lower that metal by about 8 meV per Sr atom), fcc Ir, fcc Pd (ferromagnetic in r²SCAN, unlike the real metal; the moments lower that metal by about 10 meV per Pd atom), α-Ga and grey Sn.", "No lower state came from starting with parallel or opposed spins."]}, "run_times": {"relaxation_and_ground_state": ["The learned potential PET-MAD, first guess at the structure, which DFT may not use (10 atoms): 11 s on 4 vCPUs (AMD EPYC).", "Our DFT code, r²SCAN single point, 9 runs: from 10 s (10 atoms, 75 k-points, spin-polarised) to 74 s (20 atoms, 72 k-points, spin-polarised, light settings) on 4 vCPUs, summing to 4.0 min.", "Our DFT code, r²SCAN single point, 2 runs (20 atoms, 72 k-points, spin-polarised, light settings): 11 to 18 s each on 16 vCPUs.", "Our DFT code, r²SCAN relaxation (10 atoms, 192 k-points, 5 steps): 5 s on 16 vCPUs (AMD EPYC).", "Our DFT code, r²SCAN single point with band energies (10 atoms, 216 k-points, bands at 121 k-points): 10 s on 16 vCPUs (AMD EPYC).", "Our DFT code, r²SCAN single point with density of states (10 atoms, 147 k-points, 1,176-point k-mesh for the density of states): 6 s on 16 vCPUs (AMD EPYC).", "Our DFT code, r²SCAN+SOC single point with density of states (10 atoms, 147 k-points, 1,176-point k-mesh for the density of states): 25 s on 16 vCPUs (AMD EPYC).", "Together these used 37 vCPU-minutes."]}}